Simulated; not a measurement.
{"formula": "OsAs2", "space_group": "Pnnm", "property": "relaxed structure and ground state", "method": {"name": "r²SCAN", "program": "ABINIT 10.8.3", "in_general": "The crystal is relaxed with density functional theory in ABINIT, a plane-wave PAW code, using r²SCAN, a meta-GGA functional, with spin. DFT starts from a learned potential's guess (PET-MAD or PET-OMat) where that lies near the starting structure, and from the starting structure too where the guess goes far. A few collinear magnetic orders are tried wherever a moment survives, and the relaxation keeps the starting symmetry unless such an order lowers it. All this is at 0 K, for perfectly ordered crystals, without zero-point energy, spin–orbit coupling, a Hubbard U or long-range dispersion forces. ABINIT's PAW files are the JTH set, which was made with PBE."}, "values": {"volume_Å3_per_atom": 17.07, "density_g_per_cm3": 11.03, "formation_energy_eV_per_atom": -0.296, "band_gap_eV": 0.8, "least_direct_gap_eV": 1.06, "magnetic_order": "none"}, "structure": {"cell": {"a": 5.421, "b": 6.21, "c": 3.043}, "sites": [["Os", "2a", 0, 0, 0], ["As", "4g", 0.1711, 0.3663, 0]], "relaxed_in": "r²SCAN", "starting_structure": "a measured one from the Crystallography Open Database", "before_relaxation": {"space_group": "Pnnm", "cell": {"a": 5.412, "b": 6.19, "c": 3.013}, "sites": [["Os", "2a", 0, 0, 0], ["As", "4g", 0.1701, 0.3671, 0]]}}, "measured": ["Measured at an unlisted temperature: a = 5.412 Å, b = 6.190 Å and c = 3.013 Å (Acta Chemica Scandinavica A 31, 253, 1977; COD 9009917). The relaxed volume is 1.5% larger. In the measured cell, the relaxed fractional coordinates put every atom within 0.01 Å of its measured place."], "notes_on_the_results": {"notes": ["Relaxed OsAs₂: space group Pnnm, 6 atoms in the primitive cell, 17.07 Å³ per atom, 11.03 g/cm³", "Neighbours: Os has 6 As (2 at 2.46 and 4 at 2.49 Å) and 2 Os at 3.04 Å [OsAs₆ octahedron, angles 75 to 105°]. As has 3 Os (1 at 2.46 and 2 at 2.49 Å) and 1 As at 2.49 Å.", "Formation energy: −0.296 eV per atom, from hcp Os (space group P6_3/mmc) and black As (space group Cmce, not its usual form).", "Magnetism: no moments survive from a start with parallel spins.", "Band gap (r²SCAN): 0.80 eV, indirect, from a point near k = (0, 0.37, 0.19) to a point near k = (0, 0, 0.2). The least direct gap is 1.06 eV, at a point near k = (0.01, 0.26, 0.22). Here k is in the reciprocal axes of the conventional cell."]}, "run_times": {"this_calculation": ["The learned potential PET-MAD, first guess at the structure, which DFT may not use (6 atoms): 12 s on 4 vCPUs (AMD EPYC).", "ABINIT, r²SCAN single point, 2 runs (6 atoms): 80 s (54 k-points, spin-polarised, light settings) and 90 s (200 k-points) on 16 vCPUs.", "The learned potential PET-OMat, finite-difference Hessian to precondition DFT's relaxation (6 atoms): 9 s on 4 vCPUs (AMD EPYC).", "ABINIT, r²SCAN relaxation (6 atoms, 54 k-points, 3 steps): 3.1 min on 16 vCPUs (AMD EPYC).", "ABINIT, r²SCAN single point with band energies (6 atoms, 200 k-points, bands at 269 k-points): 3.1 min on 16 vCPUs (AMD EPYC).", "Together these used 2.4 vCPU-hours."]}}